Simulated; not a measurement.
{"formula": "Sr2Pd4Ge3Sb", "space_group": "P-4m2", "property": "electric field gradients and quadrupole couplings", "method": {"name": "r²SCAN", "program": "our DFT code", "known_error": "In our tests on 74 crystals, 83 quadrupole couplings of various elements lay typically 10% from the measured ones, and within 25% four times in five, though small ones can be far off."}, "notes": ["The gradients are for atoms at rest. Vzz is the tensor's principal value of largest size. A coupling is the size of eQVzz/h, for the isotope's tabulated quadrupole moment Q (Stone, IAEA, INDC(NDS)-0833, 2021). A site's number counts its element's sites in the structure's order.", "Spin–orbit coupling is left out, which can move the gradients at and beside Sb. In our tests it moved some heavy elements' by next to nothing, and Bi's in Bi₂Se₃ by over half."], "caution": "Some of these results are doubtful; see the notes after them.", "values": {"sites": {"Sr": {"Vzz_1e21_V_per_m2": 1.15, "asymmetry": 0.46, "isotope": "87Sr", "quadrupole_coupling_size_MHz": 8.45, "highest_NQR_line_MHz": 1.38}, "Pd1": {"Vzz_1e21_V_per_m2": 5.59, "asymmetry": 0.0, "isotope": "105Pd", "quadrupole_coupling_size_MHz": 89.2, "highest_NQR_line_MHz": 26.8}, "Pd2": {"Vzz_1e21_V_per_m2": 5.93, "asymmetry": 0.0, "isotope": "105Pd", "quadrupole_coupling_size_MHz": 94.7, "highest_NQR_line_MHz": 28.4}, "Pd3": {"Vzz_1e21_V_per_m2": 3.16, "asymmetry": 0.35, "isotope": "105Pd", "quadrupole_coupling_size_MHz": 50.5, "highest_NQR_line_MHz": 14.8}, "Ge1": {"Vzz_1e21_V_per_m2": -12.6, "asymmetry": 0.0, "isotope": "73Ge", "quadrupole_coupling_size_MHz": 59.5, "highest_NQR_line_MHz": 9.92}, "Ge2": {"Vzz_1e21_V_per_m2": -1.86, "asymmetry": 0.04, "isotope": "73Ge", "quadrupole_coupling_size_MHz": 8.82, "highest_NQR_line_MHz": 1.47}, "Sb": {"Vzz_1e21_V_per_m2": -19.2, "asymmetry": 0.0, "Vzz_axis": "along c", "isotope": "121Sb", "quadrupole_coupling_size_MHz": 252, "highest_NQR_line_MHz": 75.5}}}, "structure": {"cell": {"a": 4.484, "c": 10.304}, "sites": [["Sr", "2g", 0, 0.5, 0.2448], ["Pd", "1a", 0, 0, 0], ["Pd", "1b", 0.5, 0.5, 0], ["Pd", "2g", 0, 0.5, 0.6399], ["Ge", "1c", 0.5, 0.5, 0.5], ["Ge", "2g", 0, 0.5, 0.8842], ["Sb", "1d", 0, 0, 0.5]], "relaxed_in": "r²SCAN", "starting_structure": "a calculated one from the Alexandria database"}, "ground_state": {"method": "r²SCAN", "program": "our DFT code", "energy_above_hull_meV_per_atom": 32, "magnetic_order": "none"}, "notes_on_the_results": {"notes": ["By Löwdin's projections, Sb's p orbital along the axis of Vzz holds 1.27 electrons, and the two across it 1.04 each on average. These counts move charge from anions to cations, so they compare only between sites with like neighbours, and to about 0.03 electron. In our tests such counts followed large changes of a gradient, but not always those of about 10%.", "The gradient at Pd1, Pd2 and Pd3 is what is left of large parts that cancel. In our repeats of gradients over 0.3 × 10²¹ V/m² that passed our other checks, our DFT code's and VASP's sizes differed by over a quarter at 3 of 36 sites of Pd and 12 of 55 of Pt.", "At Sr, Pd1, Pd2, Pd3, Ge1 and Ge2, a coarser mesh of k-points may change the gradient by up to a quarter, or by 0.04 × 10²¹ V/m² where it is small."]}, "run_times": {"this_property": ["Our DFT code, r²SCAN single point with electric field gradients, 2 runs (10 atoms): 18 s (968 k-points) and 29 s (1,960 k-points) on 16 vCPUs (AMD EPYC).", "Our DFT code, r²SCAN single point (10 atoms, 432 k-points): 46 s on 4 vCPUs (AMD EPYC).", "Together these used 16 vCPU-minutes."]}}